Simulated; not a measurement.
{"formula": "CuOsF6", "space_group": "P-31c", "property": "effective masses", "method": {"name": "r²SCAN without spin–orbit coupling or phonons, as the bare bands' conductivity masses, averaged over each edge's carriers at 300 K", "program": "The DFT code and BoltzTraP2 26.3.1", "known_error": "Our tests don't cover masses that fail their checks, or that are from a gap under 0.1 eV."}, "notes": ["Carrier masses, by BoltzTraP2 on the DFT code's bands in r²SCAN without spin–orbit coupling, whose gap is 0.07 eV. They are averaged over the carriers in all of a band edge's valleys at 300 K, with one relaxation time. Below, k is in the reciprocal axes of the conventional cell. The figures in these notes are only a guide, and aren't given as values.", "The remaining notes are on the crystal's structure and ground state.", "The magnetic orders were compared without spin–orbit coupling, which is strong on Os, and can change which is lowest.", "r²SCAN can choose the wrong magnetic order, or give one to a crystal that really has none."], "caution": "Some of these results are doubtful; see the notes after them.", "values": {"electron_mass_mₑ": null, "hole_mass_mₑ": null}, "structure": {"cell": {"a": 4.947, "c": 9.441}, "sites": [["Cu", "2c", "1/3", "2/3", 0.25], ["Os", "2b", 0, 0, 0], ["F", "12i", 0.0073, 0.3178, 0.1193]], "relaxed_in": "r²SCAN", "starting_structure": "a calculated one from the Alexandria database"}, "ground_state": {"method": "r²SCAN", "program": "dft", "energy_above_hull_meV_per_atom": 16, "magnetic_order": "ferromagnetic"}, "notes_on_the_results": {"notes": ["Electrons, whose edge lies at M: 2.22 mₑ in the ab plane and 3.53 along c, with a harmonic mean of 2.54. Their density-of-states mass, that of one band with both spins which would hold as many carriers as all their valleys do, is 4.78 mₑ. At the edge's own wavevector, the next band of its spin lies 0.14 eV higher. Among the states within 0.1 eV of the edge, that vertical distance falls to zero. The other spin's edge lies about 2.33 eV higher.", "Holes, whose edge lies at a point near k = (0.67, −0.33, 0.29): 2.37 mₑ in the ab plane and 1.30 along c, with a harmonic mean of 1.86. Their density-of-states mass, that of one band with both spins which would hold as many carriers as all their valleys do, is 3.96 mₑ. At the edge's own wavevector, the next band of its spin lies 0.18 eV lower. Among the states within 0.1 eV of the edge, that vertical distance falls to zero. The other spin's edge lies about 0.85 eV lower.", "With a gap under 0.1 eV the masses are unsure, since a slight error in the levels could close it, or change a light mass greatly.", "The remaining notes are on the crystal's structure and ground state.", "Another structure of this formula, one from Alexandria in space group R-3, lies 6 meV per atom below the crystal.", "The Cu and Os ions lie on a symmetry axis and, by a rough count from the net moment, may have their d level partly filled, and no run started from a Jahn–Teller distortion that alternates from ion to ion. So r²SCAN could have missed a gap that needs such a distortion, or an order of the orbitals or charges.", "Without a U, the gap in r²SCAN of a compound with moments on an open d shell can be several times too narrow."]}, "run_times": {"this_property": ["r²SCAN single point with band energies, 7 runs (16 atoms, 768 k-points, spin-polarised): from 21 s (bands at 2 k-points) to 1.9 min (bands at 320 k-points) on 16 vCPUs (Intel Xeon), summing to 6.0 min.", "BoltzTraP2, band interpolation and Boltzmann transport (16 atoms, 10 bands, 585 irreducible k-points): 36 s on 4 vCPUs (AMD EPYC).", "Together these used 98 vCPU-minutes."]}}